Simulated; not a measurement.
{"material": "Fm-3m CoSi₂(110) on Cmcm NiB(111)", "family": "joints between two conductors", "design": {"substrate": "NiB", "film": "CoSi2", "fit": 1}, "method": "One abrupt interface between two stoichiometric slabs in vacuum, at 0 K, with the film strained to the substrate. Indices are on the axes of each space group's standard setting. Each crystal was relaxed beforehand in r²SCAN+rVV10 in VASP. The learned potential PET-MAD ranked its faces and endings, and with D3 chose the arrangement, and but for magnetic metals and some other magnets set the film's thinning and inner displacements and each slab's far face, which DFT holds as they are. r²SCAN+rVV10 in our DFT code (PAW, 480 eV, dipole correction) relaxed up to 6 Å on each side of the interface, and the same atoms of each slab alone, for up to three pairs of endings. The values are those of the pair with the highest work of separation less the cost of its two cuts, which is the potential's less what the bare slabs gain in DFT.", "check_against_measurements": {"summary": "The works were compared with published values for 30 pairs. The 6 pairs of solid elements, whose values rest on estimated surface energies, were 0.27 J/m² off (root mean square), but the 24 of a metal on a carbide, nitride or boride, mostly measured as liquid drops and then raised by 28% (the median by which the solid metals' calculated surface energies exceed their liquids' measured surface tensions), were 1.3 J/m² too high on average, and their differences hardly beat predicting none (1.15 against 1.26 J/m²). The work functions of 41 faces, nearly all of elements, were 0.31 eV off, and 0.11 eV too low on average. Works between other compounds, and the distance, are unchecked. About a fifth of the library was added after this comparison: most of its magnets, ordered alloys and semimetals, every crystal of over 24 atoms, and those with Pr, Nd or a noble gas.", "properties": {"work of separation": {"bar": "missed, with an error in a change of 1.18 J/m², against a bar of 0.45 and 1.44 for predicting no change", "least_change_taken_as_resolved": "1.45 J/m²"}, "contact potential": {"bar": "missed, with an error in a change of 0.41 eV, against a bar of 0.30 and 0.82 for predicting no change", "least_change_taken_as_resolved": "0.45 eV"}}}, "warnings": ["Nothing tests how far the two crystals would react in time, or whether this interface could be grown. Other faces, endings or oxygen contents can give very different values."], "substrate": {"formula": "NiB", "space_group": "Cmcm", "lattice_lengths_A": [2.908, 7.304, 2.959], "face": "(111)", "cells_in_the_ending": 1, "outer_planes_before_relaxing": "NiB, NiB at 0.6 Å, NiB at 2.1 Å, NiB at 2.6 Å", "on_the_relaxed_bare_face": "each element's outermost atom lies at a depth of 0.0 Å for B and 0.2 Å for Ni", "bare_work_function_eV": 5.35}, "film": {"formula": "CoSi2", "space_group": "Fm-3m", "lattice_lengths_A": [5.308, 5.308, 5.308], "face": "(110)", "cells_in_the_ending": 1, "outer_planes_before_relaxing": "CoSi₂, CoSi₂ at 1.9 Å", "on_the_relaxed_bare_face": "each element's outermost atom lies at a depth of 0.0 Å for Co and 0.1 Å for Si", "note": "The lattice lengths are the unstrained crystal's, and the bare levels the strained film's.", "bare_work_function_eV": 5.05}, "fit": "4 cells of CoSi₂(110) on 5 of NiB(111), with [1-12] along [3-1-2], in 78.7 Å² and 204 atoms; the film is strained by +1.2% and −2.3% in the plane and +0.9% along its normal", "values": {"work_of_separation_J_per_m2": 3.45, "shortest_distance_across_A": 1.98, "contact_potential_eV": -0.3}, "standard_errors": {}, "definitions": {"work_of_separation_J_per_m2": "The energy to part the interface into two relaxed slabs, with the film still strained.", "shortest_distance_across_A": "The shortest distance between an atom of the substrate and one of the film.", "contact_potential_eV": "The film's work function less the substrate's, on the bare faces that join."}, "search": ["the learned potential PET-MAD, with D3's dispersion, relaxed 32 placings, and has a work of separation of 3.54 J/m² for this one", "NiB ends, before relaxing and in one cell of its face, in NiB, NiB at 0.6 Å, NiB at 2.1 Å, NiB at 2.6 Å", "CoSi₂ ends, before relaxing and in one cell of its face, in CoSi₂, CoSi₂ at 1.9 Å"], "other_endings": [], "bonding": "shortest distance across 1.98 Å (Co–B, the film's atom first); contacts within 1.17 times their covalent radii and 0.7 Å of both atoms' shortest: Co–B 7.6 per nm² at 1.98–2.19 Å, Si–B 7.6 per nm² at 2.03–2.25 Å, Si–Ni 12.7 per nm² at 2.22–2.64 Å, Co–Ni 8.9 per nm² at 2.47–2.81 Å", "structure": {"cell_A": [[5.006, 4.007, 0.0], [-9.641, 8.014, 0.0], [0.0, 0.0, 38.4]], "symbols": "B Ni Ni B B Ni Ni B B Ni Ni B B Ni Ni B B Ni Ni B B Ni Ni B B Ni Ni B B Ni Ni B B Ni Ni B B Ni Ni B B Ni Ni B B Ni Ni B B Ni Ni B B Ni Ni B B Ni Ni B B Ni Ni B B Ni Ni B B Ni Ni B B Ni Ni B B Ni Ni B B Ni Ni B B Ni Ni B B Ni Ni B B Ni Ni B B Ni Ni B B Ni Ni B B Ni Ni B B Ni Ni B B Ni Ni B B Ni Ni B Co Si Si Co Si Si Co Si Si Co Si Si Co Si Si Co Si Si Co Si Si Co Si Si Co Si Si Co Si Si Co Si Si Co Si Si Co Si Si Co Si Si Co Si Si Co Si Si Co Si Si Co Si Si Co Si Si Co Si Si Co Si Si Co Si Si Co Si Si Co Si Si Co Si Si Co Si Si Co Si Si Co Si Si", "substrate_atoms": 120, "positions_from_the_learned_potential_A": [[-4.97, 9.63, 7.42], [-5.98, 7.69, 7.6], [-2.95, 10.1, 7.9], [-4.0, 8.26, 7.87], [-8.84, 7.43, 9.3], [-4.91, 9.55, 9.54], [-6.89, 7.94, 9.94], [-2.92, 10.08, 10.05], [-3.85, 9.24, 11.34], [-8.85, 7.37, 11.47], [-6.86, 5.74, 11.9], [-6.86, 7.89, 12.05], [-7.79, 7.04, 13.32], [-3.85, 9.19, 13.48], [-4.73, 11.56, 13.89], [-6.85, 5.7, 14.04], [-2.78, 8.87, 15.3], [-7.76, 6.99, 15.44], [-4.72, 9.39, 15.91], [-4.73, 11.49, 16.05], [-6.66, 6.69, 17.35], [-2.72, 8.84, 17.38], [-8.6, 7.19, 17.74], [-4.6, 9.31, 18.12], [-2.12, 5.63, 7.42], [-3.12, 3.68, 7.6], [-0.09, 6.1, 7.9], [-1.14, 4.25, 7.87], [-0.98, 7.43, 9.3], [-2.05, 5.54, 9.54], [-4.03, 3.93, 9.94], [-0.06, 6.08, 10.05], [-1.0, 5.23, 11.34], [-0.99, 7.37, 11.47], [1.0, 5.74, 11.9], [-4.01, 3.88, 12.05], [0.07, 7.04, 13.32], [-1.0, 5.18, 13.48], [-1.86, 7.57, 13.88], [1.0, 5.69, 14.04], [0.08, 4.83, 15.29], [0.09, 6.98, 15.44], [-1.87, 5.36, 15.86], [-1.86, 7.51, 16.0], [1.11, 6.67, 17.37], [0.1, 4.8, 17.42], [-0.78, 7.27, 17.8], [-1.82, 5.23, 17.94], [-6.05, 5.63, 7.42], [-2.05, 7.69, 7.6], [-4.02, 6.1, 7.9], [-5.07, 4.25, 7.87], [-4.91, 7.43, 9.3], [-5.98, 5.54, 9.54], [-2.96, 7.94, 9.94], [-3.99, 6.08, 10.05], [-4.93, 5.23, 11.34], [-4.92, 7.37, 11.47], [-2.93, 5.74, 11.9], [-2.93, 7.89, 12.05], [-3.86, 7.04, 13.32], [-4.93, 5.18, 13.48], [-5.8, 7.57, 13.88], [-2.93, 5.69, 14.03], [-3.86, 4.84, 15.31], [-3.83, 6.99, 15.41], [-5.77, 5.39, 15.89], [-5.78, 7.53, 16.02], [-2.71, 6.66, 17.34], [-3.81, 4.8, 17.51], [-4.62, 7.22, 17.7], [-5.81, 5.35, 18.03], [0.74, 1.62, 7.42], [-4.9, 11.7, 7.6], [-6.88, 10.1, 7.9], [-7.93, 8.26, 7.87], [1.87, 3.42, 9.3], [0.8, 1.53, 9.54], [3.83, 3.93, 9.94], [-6.85, 10.08, 10.05], [-7.78, 9.24, 11.34], [1.87, 3.36, 11.47], [-5.79, 9.75, 11.9], [3.86, 3.88, 12.05], [2.93, 3.04, 13.32], [-7.78, 9.19, 13.48], [0.99, 3.55, 13.88], [-5.78, 9.71, 14.06], [-6.71, 8.87, 15.34], [2.95, 2.97, 15.47], [0.99, 1.32, 15.89], [0.99, 3.48, 16.0], [-5.61, 10.67, 17.52], [-6.66, 8.82, 17.56], [2.03, 3.15, 17.82], [0.86, 1.3, 18.12], [1.81, 5.63, 7.42], [0.81, 3.68, 7.6], [-1.17, 2.09, 7.9], [2.79, 4.25, 7.87], [-2.06, 3.42, 9.3], [1.88, 5.54, 9.54], [-0.1, 3.93, 9.94], [-1.14, 2.07, 10.05], [2.93, 5.23, 11.34], [-2.06, 3.36, 11.47], [-0.08, 1.73, 11.9], [-0.07, 3.88, 12.05], [-1.0, 3.04, 13.32], [2.93, 5.18, 13.48], [-2.94, 3.56, 13.88], [-0.07, 1.68, 14.04], [4.0, 4.83, 15.31], [-0.98, 2.96, 15.42], [2.06, 5.37, 15.87], [-2.96, 3.5, 16.03], [0.09, 2.63, 17.31], [3.98, 4.79, 17.41], [-1.84, 3.16, 17.75], [2.07, 5.33, 18.01], [4.76, 4.07, 30.98], [-1.74, 1.79, 30.92], [-1.06, 4.34, 30.93], [-1.4, 3.06, 29.06], [0.77, 3.82, 29.13], [0.09, 1.31, 29.13], [4.77, 4.06, 27.24], [-1.73, 1.8, 27.19], [-1.06, 4.32, 27.19], [-1.4, 3.06, 25.33], [0.77, 3.81, 25.33], [0.09, 1.31, 25.33], [4.76, 4.09, 23.44], [-1.73, 1.82, 23.44], [-1.06, 4.32, 23.46], [-1.41, 3.1, 21.52], [0.79, 3.78, 21.61], [0.12, 1.34, 21.59], [-0.18, 0.17, 19.66], [-1.74, 1.82, 19.71], [-1.09, 4.31, 19.67], [1.1, 5.07, 30.98], [-0.39, 6.8, 30.92], [-4.73, 5.34, 30.93], [-0.05, 8.07, 29.06], [-2.89, 4.82, 29.13], [1.44, 6.32, 29.13], [1.11, 5.06, 27.24], [-0.39, 6.81, 27.19], [-4.72, 5.32, 27.19], [-0.05, 8.07, 25.33], [-2.89, 4.81, 25.33], [1.44, 6.32, 25.33], [1.11, 5.06, 23.44], [-0.38, 6.81, 23.46], [-4.72, 5.32, 23.47], [-0.04, 8.1, 21.56], [-2.89, 4.85, 21.53], [1.46, 6.3, 21.58], [1.07, 5.0, 19.7], [-0.4, 6.72, 19.91], [-4.72, 5.27, 19.74], [-2.56, 6.07, 30.98], [-4.06, 7.8, 30.92], [-3.38, 10.35, 30.93], [-3.72, 9.07, 29.06], [-6.55, 5.82, 29.13], [-2.23, 7.32, 29.13], [-2.56, 6.07, 27.24], [-4.05, 7.81, 27.19], [-3.38, 10.33, 27.19], [-3.71, 9.07, 25.33], [-6.55, 5.81, 25.33], [-2.22, 7.32, 25.33], [-2.55, 6.06, 23.41], [-4.06, 7.79, 23.49], [-3.39, 10.34, 23.48], [-3.74, 9.05, 21.61], [-6.57, 5.81, 21.54], [-2.24, 7.32, 21.55], [-2.64, 6.19, 19.46], [-4.19, 7.91, 19.79], [-3.5, 10.3, 19.83], [-6.22, 7.07, 30.98], [-7.72, 8.8, 30.92], [2.6, 3.33, 30.93], [2.26, 2.06, 29.06], [-5.21, 10.83, 29.13], [-5.89, 8.32, 29.13], [-6.22, 7.07, 27.24], [-7.71, 8.81, 27.19], [2.6, 3.32, 27.19], [2.27, 2.06, 25.33], [-5.21, 10.82, 25.33], [-5.88, 8.32, 25.33], [-6.23, 7.05, 23.42], [-7.71, 8.81, 23.48], [2.61, 3.32, 23.48], [2.32, 2.02, 21.58], [-5.18, 10.86, 21.61], [-5.91, 8.28, 21.58], [-6.34, 6.93, 19.44], [-7.63, 8.83, 19.75], [2.7, 3.4, 19.92]], "relaxed_positions_A": [[-4.97, 9.63, 7.42], [-5.98, 7.69, 7.6], [-2.95, 10.1, 7.9], [-4.0, 8.26, 7.87], [-8.84, 7.43, 9.3], [-4.91, 9.55, 9.54], [-6.89, 7.94, 9.94], [-2.92, 10.08, 10.05], [-3.85, 9.24, 11.34], [-8.85, 7.37, 11.47], [-6.86, 5.74, 11.9], [-6.86, 7.89, 12.05], [-7.79, 7.04, 13.32], [-3.85, 9.19, 13.48], [-4.72, 11.57, 13.89], [-6.85, 5.71, 14.04], [-2.77, 8.87, 15.31], [-7.77, 7.0, 15.46], [-4.72, 9.39, 15.92], [-4.72, 11.51, 16.07], [-6.66, 6.72, 17.37], [-2.72, 8.85, 17.41], [-8.6, 7.22, 17.78], [-4.61, 9.35, 18.14], [-2.12, 5.63, 7.42], [-3.12, 3.68, 7.6], [-0.09, 6.1, 7.9], [-1.14, 4.25, 7.87], [-0.98, 7.43, 9.3], [-2.05, 5.54, 9.54], [-4.03, 3.93, 9.94], [-0.06, 6.08, 10.05], [-1.0, 5.23, 11.34], [-0.99, 7.37, 11.47], [1.0, 5.74, 11.9], [-4.01, 3.88, 12.05], [0.07, 7.04, 13.32], [-1.0, 5.18, 13.48], [-1.86, 7.57, 13.88], [1.01, 5.7, 14.04], [0.08, 4.84, 15.3], [0.08, 7.0, 15.45], [-1.86, 5.37, 15.88], [-1.86, 7.52, 16.02], [1.11, 6.7, 17.38], [0.08, 4.84, 17.43], [-0.79, 7.27, 17.81], [-1.84, 5.25, 17.97], [-6.05, 5.63, 7.42], [-2.05, 7.69, 7.6], [-4.02, 6.1, 7.9], [-5.07, 4.25, 7.87], [-4.91, 7.43, 9.3], [-5.98, 5.54, 9.54], [-2.96, 7.94, 9.94], [-3.99, 6.08, 10.05], [-4.93, 5.23, 11.34], [-4.92, 7.37, 11.47], [-2.93, 5.74, 11.9], [-2.93, 7.89, 12.05], [-3.86, 7.04, 13.32], [-4.93, 5.18, 13.48], [-5.79, 7.58, 13.89], [-2.93, 5.7, 14.04], [-3.86, 4.86, 15.33], [-3.83, 7.01, 15.44], [-5.77, 5.4, 15.91], [-5.78, 7.54, 16.04], [-2.72, 6.68, 17.37], [-3.84, 4.82, 17.55], [-4.62, 7.25, 17.74], [-5.81, 5.36, 18.07], [0.74, 1.62, 7.42], [-4.9, 11.7, 7.6], [-6.88, 10.1, 7.9], [-7.93, 8.26, 7.87], [1.87, 3.42, 9.3], [0.8, 1.53, 9.54], [3.83, 3.93, 9.94], [-6.85, 10.08, 10.05], [-7.78, 9.24, 11.34], [1.87, 3.36, 11.47], [-5.79, 9.75, 11.9], [3.86, 3.88, 12.05], [2.93, 3.04, 13.32], [-7.78, 9.19, 13.48], [1.0, 3.55, 13.88], [-5.78, 9.71, 14.06], [-6.71, 8.88, 15.34], [2.94, 2.98, 15.49], [1.0, 1.33, 15.9], [0.98, 3.49, 16.03], [-5.61, 10.69, 17.5], [-6.66, 8.86, 17.59], [2.03, 3.19, 17.85], [0.88, 1.34, 18.16], [1.81, 5.63, 7.42], [0.81, 3.68, 7.6], [-1.17, 2.09, 7.9], [2.79, 4.25, 7.87], [-2.06, 3.42, 9.3], [1.88, 5.54, 9.54], [-0.1, 3.93, 9.94], [-1.14, 2.07, 10.05], [2.93, 5.23, 11.34], [-2.06, 3.36, 11.47], [-0.08, 1.73, 11.9], [-0.07, 3.88, 12.05], [-1.0, 3.04, 13.32], [2.93, 5.18, 13.48], [-2.94, 3.56, 13.89], [-0.07, 1.68, 14.05], [4.0, 4.84, 15.32], [-0.99, 2.97, 15.44], [2.07, 5.38, 15.88], [-2.96, 3.52, 16.06], [0.09, 2.65, 17.34], [3.98, 4.82, 17.45], [-1.84, 3.19, 17.78], [2.08, 5.35, 18.03], [4.76, 4.07, 31.06], [-1.74, 1.8, 31.0], [-1.06, 4.34, 31.0], [-1.4, 3.07, 29.14], [0.78, 3.82, 29.21], [0.09, 1.31, 29.21], [4.77, 4.07, 27.32], [-1.73, 1.81, 27.27], [-1.06, 4.33, 27.27], [-1.4, 3.07, 25.41], [0.77, 3.81, 25.41], [0.1, 1.31, 25.41], [4.78, 4.09, 23.52], [-1.73, 1.83, 23.5], [-1.06, 4.33, 23.52], [-1.41, 3.1, 21.58], [0.79, 3.8, 21.66], [0.11, 1.35, 21.66], [-0.18, 0.22, 19.69], [-1.76, 1.86, 19.76], [-1.11, 4.33, 19.74], [1.1, 5.07, 31.06], [-0.39, 6.8, 31.0], [-4.73, 5.34, 31.0], [-0.05, 8.08, 29.14], [-2.89, 4.82, 29.21], [1.44, 6.32, 29.21], [1.11, 5.07, 27.32], [-0.38, 6.82, 27.27], [-4.72, 5.33, 27.27], [-0.05, 8.07, 25.41], [-2.89, 4.82, 25.41], [1.44, 6.32, 25.41], [1.11, 5.07, 23.51], [-0.38, 6.82, 23.52], [-4.72, 5.31, 23.52], [-0.04, 8.08, 21.61], [-2.88, 4.86, 21.6], [1.45, 6.3, 21.63], [1.07, 5.01, 19.71], [-0.42, 6.74, 19.94], [-4.74, 5.3, 19.8], [-2.56, 6.08, 31.06], [-4.06, 7.81, 31.0], [-3.38, 10.35, 31.0], [-3.71, 9.08, 29.14], [-6.55, 5.83, 29.21], [-2.22, 7.32, 29.21], [-2.55, 6.07, 27.32], [-4.05, 7.82, 27.27], [-3.38, 10.34, 27.27], [-3.71, 9.08, 25.41], [-6.55, 5.82, 25.41], [-2.22, 7.33, 25.41], [-2.55, 6.07, 23.49], [-4.06, 7.8, 23.55], [-3.4, 10.33, 23.53], [-3.76, 9.05, 21.65], [-6.58, 5.81, 21.61], [-2.26, 7.33, 21.61], [-2.66, 6.22, 19.5], [-4.22, 7.91, 19.83], [-3.55, 10.31, 19.86], [-6.22, 7.08, 31.06], [-7.72, 8.81, 31.0], [2.6, 3.34, 31.0], [2.26, 2.07, 29.14], [-5.2, 10.84, 29.21], [-5.89, 8.33, 29.21], [-6.22, 7.07, 27.32], [-7.71, 8.82, 27.27], [2.6, 3.33, 27.27], [2.27, 2.06, 25.41], [-5.2, 10.83, 25.41], [-5.88, 8.33, 25.41], [-6.23, 7.04, 23.5], [-7.7, 8.82, 23.54], [2.61, 3.33, 23.54], [2.32, 2.05, 21.64], [-5.18, 10.88, 21.67], [-5.93, 8.27, 21.64], [-6.38, 6.91, 19.48], [-7.63, 8.84, 19.8], [2.71, 3.4, 19.95]], "largest_force_eV_per_A": 0.015}, "run_times": ["structure search with the learned potential PET-MAD and D3 (204 atoms): 416 s on 16 vCPUs (AMD EPYC).", "r²SCAN+rVV10 relaxation of a slab in our DFT code, 3 runs (84 to 204 atoms): 141 to 665 s each on 16 vCPUs (AMD EPYC, Intel Xeon).", "r²SCAN+rVV10 single point of a slab in our DFT code (204 atoms): 478 s on 60 vCPUs (Intel Xeon).", "r²SCAN+rVV10 single point of a slab in our DFT code, 2 runs (84 to 120 atoms): 109 to 149 s each on 16 vCPUs (AMD EPYC)."]}